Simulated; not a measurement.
{"formula": "La2AgF8", "space_group": "C2/m", "property": "band gap and magnetic moments under pressure", "method": {"name": "r²SCAN, from cells of slightly less and more volume with the shape and atoms relaxed, at 0 K", "program": "dft", "known_error": "In our tests of r²SCAN on nine mostly stiff crystals without moments, the gap's dE/d ln V was on average 1.0 eV from the measured one and its dE/dP 7 meV per GPa, though a soft crystal's error per GPa can be many times that, and those tests say nothing of a magnet's slopes."}, "notes": ["The remaining notes are on the crystal's structure and ground state.", "r²SCAN can choose the wrong magnetic order, or give one to a crystal that really has none."], "caution": "Some of these results are doubtful; see the notes after them.", "structure": {"cell": {"a": 7.556, "b": 11.326, "c": 4.42, "beta": 105.64}, "sites": [["Ag", "2a", 0, 0, 0], ["La", "4g", 0, 0.3295, 0], ["F", "4h", 0, 0.2596, 0.5], ["F", "4i", 0.3725, 0, 0.7184], ["F", "8j", 0.1872, 0.1393, 0.0702]], "relaxed_in": "r²SCAN", "starting_structure": "a calculated one from the Alexandria database"}, "values": {"gap_slope_with_pressure_meV_per_GPa": 20.8, "gap_slope_with_log_volume_eV": -0.57, "least_direct_gap_slope_with_log_volume_eV": -0.17, "log_moment_slope_with_log_volume": 0.03, "hydrostatic_bulk_modulus_GPa": 27.4}, "ground_state": {"method": "r²SCAN", "program": "dft", "energy_above_hull_meV_per_atom": 113, "band_gap_eV": 1.31, "magnetic_order": "antiferromagnetic"}, "notes_on_the_results": {"notes": ["With 2% less and more volume (steps of 0.02 in ln V), and the shape and atoms relaxed, in the same magnetic order, the pressure changes by +0.56 and −0.54 GPa, which is a bulk modulus of 27.4 GPa. Each 1% of volume changes a by 0.21%, b by 0.16% and c by 0.37%, and the angles too.", "The r²SCAN gap changes by +12 meV when squeezed and by −11 meV when stretched, so dE/d ln V is −0.57 eV and dE/dP is 20.8 meV per GPa.", "The least direct gap changes by +3 meV when squeezed and by −4 meV when stretched, so its dE/d ln V is −0.17 eV and its dE/dP is 6.1 meV per GPa.", "The integral of the spin density's size, which is 0.10 μB per atom, changes by −0.05% when squeezed and by +0.05% when stretched, so d ln m/d ln V is 0.03.", "A slope of under 1 eV in the volume is within the method's error, so even its sign is unsure.", "The remaining notes are on the crystal's structure and ground state.", "Without a U, the gap in r²SCAN of a compound with moments on an open d shell can be several times too narrow."]}, "run_times": {"this_property": ["r²SCAN relaxation in a fixed cell, 11 runs (22 atoms, 120 k-points, spin-polarised): from 36 s (3 steps) to 71 s (5 steps) on 16 vCPUs, summing to 9.8 min.", "r²SCAN single point with band energies, 3 runs (22 atoms, 120 k-points, bands at 45 k-points, spin-polarised): 23 to 29 s each on 16 vCPUs (AMD EPYC), summing to 81 s.", "Together these used 3.0 vCPU-hours."]}}